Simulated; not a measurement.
{"formula": "LuVO4", "space_group": "I4_1/a", "property": "thermal expansion", "method": {"name": "the quasi-harmonic approximation to first order (Grüneisen's relation), by finite displacements in r²SCAN", "program": "The DFT code for the forces and stresses, with our own scripts for the phonons and their sums", "known_error": "In our test of r²SCAN on 31 insulators without moments, mostly simple and all bonded in three dimensions, the mean coefficient near 300 K was typically 9% from the measured one, and nine in ten were within 20%, while the seven whose axes were compared, all uniaxial, were typically 1 × 10⁻⁶/K off along an axis and 4 at worst, which a crystal that expands more may exceed."}, "notes": ["The phonons are frozen waves at 3 special wavevectors, in supercells of up to 24 atoms, with the crystal pulled and pushed by up to 0.8%.", "The modes and the stiffness are kept as at 0 K, so above 300 K a real crystal's coefficient usually rises further than these do.", "The full quasi-harmonic approximation, which lets the crystal soften as it swells and here, as a simplification, takes each frequency as a straight line in the strain, tends to overshoot in insulators.", "The listed modes are at the volume of 0 K, and their Grüneisen parameters are for pressure from all sides. A single mode's is less sure than a group's, above all at a low frequency.", "Left out are defects, melting and other changes of phase, and any anharmonicity beyond the modes' shift with strain.", "A mean coefficient is over the directions, and at one temperature unless a range is named. The bulk moduli are Reuss's bound. Those at 0 and 300 K are the static lattice's at those temperatures' volumes, so they have only the softening that comes from swelling. The modes are grouped by frequency, and their Grüneisen parameters are weighted by heat capacity. Those, the thermal pressures and any compliances are at the volume of 0 K with zero-point motion, and the mean coefficient is the thermal pressure over three times the modulus there.", "Wavevectors q are in the reciprocal axes of the conventional cell.", "The remaining notes are on the crystal's structure and ground state.", "A real form can lie above another if it is made at high pressure or temperature. DFT can also misrank two forms, as r²SCAN puts rutile above anatase, and hcp Co above bcc.", "In our tests on thirteen oxides of pentavalent V, the gap in r²SCAN was from 13% narrower than the measured one to 30% wider, and more often wider."], "values": {"mean_linear_expansion_at_300_K_1e-6_per_K": 6.7, "expansion_by_axis_at_300_K_1e-6_per_K": {"a": 5.2, "b": 5.2, "c": 9.8}, "thermal_pressure_by_axis_at_300_K_MPa_per_K": {"a": 3.1, "b": 3.1, "c": 3.4}, "compliances_at_0_K_per_TPa": {"S11 + S12": 3.23, "S13": -1.48, "S33": 5.67}, "mean_linear_expansion_by_temperature_1e-6_per_K": {"100 K": 3.2, "200 K": 5.6, "300 K": 6.7, "400 K": 7.3, "500 K": 7.7, "700 K": 8.0, "1000 K": 8.3, "1300 K": 8.3}, "mean_linear_expansion_from_300_to_1000_K_1e-6_per_K": 7.8, "fully_quasi_harmonic_expansion_at_300_K_1e-6_per_K": 6.9, "mean_gruneisen_parameter_at_300_K": 1.2, "mean_frequency_by_third_of_the_modes_cm-1": {"lowest": 147, "middle": 326, "highest": 683}, "gruneisen_parameter_by_third_of_the_modes": {"lowest": 1.4, "middle": 1.1, "highest": 0.9}, "part_of_mean_expansion_by_third_of_the_modes_1e-6_per_K": {"lowest": 3.5, "middle": 2.2, "highest": 1.0}, "thermal_pressure_at_300_K_MPa_per_K": 3.2, "zero_point_swelling_percent_of_volume": 0.6, "volume_at_300_K_Å3_per_atom": 11.42, "density_at_300_K_g_per_cm3": 7.03, "static_bulk_modulus_GPa": 165, "bulk_modulus_at_0_K_GPa": 161, "bulk_modulus_at_300_K_GPa": 159, "heat_capacity_at_constant_pressure_at_300_K_J_per_K_mol_atoms": 18.6, "specific_heat_at_300_K_J_per_g_K": 0.385, "calculated_wavevectors": [{"at": "q = (0, 0, 1)", "percent_of_zone": 25.0, "modes_as_cm-1_and_gruneisen_parameter": [[74, 2.1], [74, 2.1], [89, 1.5], [89, 1.5], [133, 2.5], [133, 2.5], [169, 0.4], [169, 0.4], [170, 0.18], [170, 0.18], [176, 1.91], [176, 1.91], [228, 2.11], [228, 2.11], [272, 1.02], [272, 1.02], [296, 0.5], [296, 0.5], [369, 0.49], [369, 0.49], [398, 1.77], [398, 1.77], [413, 1.01], [413, 1.01], [447, 0.81], [447, 0.81], [482, 1.4], [482, 1.4], [728, 0.89], [728, 0.89], [772, 0.8], [772, 0.8], [827, 0.66], [827, 0.66], [850, 0.69], [850, 0.69]]}, {"at": "q = (1/2, 0, 1/2)", "percent_of_zone": 50.0, "modes_as_cm-1_and_gruneisen_parameter": [[84, 0.1], [94, 1.9], [105, 1.5], [117, 1.3], [124, 1.7], [149, 1.6], [155, 1.9], [162, 1.8], [179, 2.87], [191, 1.47], [208, 0.96], [222, 1.18], [242, 0.75], [249, 0.91], [262, 0.67], [279, -0.28], [283, 1.61], [326, 0.55], [328, 0.99], [347, 1.26], [384, 1.44], [399, 1.43], [400, 0.82], [407, 1.34], [443, 1.06], [462, 0.98], [467, 1.23], [480, 1.14], [720, 0.77], [728, 0.8], [755, 0.78], [767, 0.76], [806, 0.76], [830, 0.65], [840, 0.7], [907, 0.67]]}, {"at": "q = (1/2, 1/2, 0)", "percent_of_zone": 25.0, "modes_as_cm-1_and_gruneisen_parameter": [[92, 1.5], [92, 1.5], [102, 1.5], [102, 1.5], [124, 1.7], [124, 1.7], [173, 2.02], [173, 2.02], [211, 0.54], [211, 0.54], [223, 0.77], [223, 0.77], [233, 1.26], [233, 1.26], [257, 1.0], [257, 1.0], [311, 1.54], [311, 1.54], [337, 1.02], [337, 1.02], [379, 1.55], [379, 1.55], [426, 0.97], [426, 0.97], [430, 1.12], [430, 1.12], [476, 0.93], [476, 0.93], [738, 0.77], [738, 0.77], [762, 0.69], [762, 0.69], [830, 0.74], [830, 0.74], [848, 0.7], [848, 0.7]]}]}, "measured": ["Measured on LuVO4 (I41/amd): bulk modulus 147 GPa (powder, high-pressure X-ray diffraction in methanol-ethanol).", "Measured on LuVO4 (zircon-type, I41/amd): density 6.266 g/cm³ (single crystal, 296 K, X-ray density, single-crystal X-ray diffraction).", "Measured on LuVO4 (zircon type, I41/amd): density 6.23 g/cm³.", "Measured on LuVO4 (zircon, I41/amd): linear thermal expansion coefficient 6.34 10⁻⁶/K (298 to 1273 K, average over axes, high-temperature XRD).", "Measured on LuVO4 (I41/amd): linear thermal expansion coefficient 3.6 10⁻⁶/K (in the basal plane, 298 to 1273 K, high-temperature powder XRD).", "Measured on LuVO4 (I41/amd): linear thermal expansion coefficient 11.8 10⁻⁶/K (along c, 298 to 1273 K, high-temperature powder XRD).", "Measured on LuVO4 (zircon, I41/amd): linear thermal expansion coefficient 11.8 10⁻⁶/K (along c, 298 to 1273 K, high-temperature XRD).", "Measured on LuVO4 (I41/amd): linear thermal expansion coefficient 11 10⁻⁶/K (single crystal, along c, approximate literature average).", "Measured on LuVO4 (I41/amd): volume 12.80 Å³/atom (298 K, diffraction)."], "structure": {"origin_choice": 2, "cell": {"a": 4.97, "c": 10.992}, "sites": [["Lu", "4a", 0, 0.25, 0.125], ["V", "4b", 0, 0.25, 0.625], ["O", "16f", 0.1502, 0.006, 0.2938]], "relaxed_in": "r²SCAN", "starting_structure": "a calculated one from the Materials Project"}, "ground_state": {"method": "r²SCAN", "program": "dft", "energy_above_hull_meV_per_atom": 21, "magnetic_order": "none"}, "notes_on_the_results": {"notes": ["As a check, a set that samples the zone more coarsely (2 special wavevectors, in supercells of up to 24 atoms) gives a mean coefficient of 6.8 × 10⁻⁶/K and a mean Grüneisen parameter of 1.21, both at 300 K. Along an axis the two sets' coefficients differ by up to 0.1 × 10⁻⁶/K. Both sets were chosen by the learned potentials PET-MAD and PET-OMat, which give 6.8 and 6.7 × 10⁻⁶/K for the mean coefficient at 300 K, on structures that the potentials relaxed and DFT didn't.", "In the coarser set of wavevectors, the Grüneisen parameters of the groups of modes differ by up to 0.02, and their mean frequencies by up to 3%.", "Modes with a negative Grüneisen parameter cancel under 1% of what the rest adds to the mean coefficient. In the coarser set that share is 0%.", "In DFT the crystal has no imaginary mode at the wavevectors that were calculated for these numbers, near the volume that zero-point motion gives it. It is stable throughout the zone in the learned potentials PET-MAD and PET-OMat, on structures that the potentials relaxed and DFT didn't.", "A separate calculation of its harmonic spectrum, by frozen waves, found no imaginary mode at its own wavevectors.", "The remaining notes are on the crystal's structure and ground state.", "The crystal lies 21 meV per atom above another structure of this formula, a measured one (COD 9013518) in space group I4_1/amd."]}, "run_times": {"this_property": ["The learned potential PET-MAD, relaxation, and quasi-harmonic phonons in supercells (12-atom unit cell): 1.9 min on 4 vCPUs (AMD EPYC).", "The learned potential PET-OMat, relaxation, and quasi-harmonic phonons in supercells (12-atom unit cell): 85 s on 4 vCPUs (AMD EPYC).", "r²SCAN single point, 16 runs (12 atoms, 200 k-points): 10 to 13 s each on 4 vCPUs (AMD EPYC), summing to 3.0 min.", "r²SCAN single point, 128 runs (24 atoms): from 11 s (60 k-points) to 21 s (64 k-points) on 16 vCPUs (AMD EPYC), summing to 32 min.", "Together these used 8.9 vCPU-hours."]}}